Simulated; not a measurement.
{"formula": "SrGeO3", "space_group": "Pm-3m", "property": "the elastic constants, and the bulk, shear and Young's moduli", "method": {"name": "small strains, starting from the crystal as relaxed in LAK", "program": "VASP 6.6.1", "run_in": "LAK", "as_run": ["VASP strained the relaxed crystal, in LAK."], "in_general": "The cell is strained slightly along each independent direction, its atoms are relaxed, and the elastic constants are read from the stresses, in the ground state's own method and magnetic order. The moduli are Hill's means for a dense polycrystal at 0 K. They say how a perfect crystal gives at first, and nothing of when it yields or breaks. Our DFT code, VASP or ABINIT gives the forces and stresses, and our own scripts fit the constants to them. Outside our DFT code they also relax the atoms, and they correct VASP's stress for its cutoff."}, "notes": ["VASP strained the relaxed crystal, in LAK."], "structure": {"cell": {"a": 3.834}, "sites": [["Sr", "1a", 0, 0, 0], ["Ge", "1b", 0.5, 0.5, 0.5], ["O", "3c", 0, 0.5, 0.5]], "relaxed_in": "LAK", "starting_structure": "a measured one from the Crystallography Open Database"}, "values": {"bulk_modulus_in_GPa": 185, "shear_modulus_in_GPa": 134, "Young's_modulus_in_GPa": 323}, "notes_on_the_results": {"notes": ["Elastic constants in GPa (atoms relaxed under strains of about 1%): C₁₁ = 314, C₁₂ = 121, C₄₄ = 166.", "A polycrystal, by Hill's mean: bulk modulus 185 GPa, shear modulus 134 GPa, Young's modulus 323 GPa, Poisson's ratio 0.21."]}, "run_times": {"this_calculation": ["The learned potential PET-OMat, finite-difference Hessian to precondition DFT's relaxation, 2 runs (5 atoms): 1 s each on 4 vCPUs (AMD EPYC).", "VASP, LAK relaxation in a fixed cell for the elastic constants (5 atoms, 500 k-points, 1 step): 34 s on 16 vCPUs (AMD EPYC).", "VASP, LAK relaxation in a fixed cell for the elastic constants (5 atoms, 500 k-points, 1 step): 63 s on 4 vCPUs (Intel Xeon).", "Together these used 13 vCPU-minutes."]}}